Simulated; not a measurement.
{"material": "amorphous Si₇₂Ca₁₇Y₁₁ oxynitride with 39% N", "nominal_atomic_percent": {"Ca": 6.84, "N": 23.31, "O": 36.46, "Si": 28.97, "Y": 4.43}, "how_its_cells_were_made": "The learned potential PET-MAD-S 1.6 cooled 6 melts of about 101 atoms (starting temperature 3900 to 4100 K) at 85 to 91 K/ps, with its pressure corrected to DFT's, to 45% of their starting temperature, and then to 300 K in a few ps. VASP, in r²SCAN+rVV10 without spin, then relaxed each glass's atoms and volume at 0 K. Springs kept the hot anions from pairing. So fast a quench leaves more disorder than a real glass has, and the composition may really crystallise or unmix.", "cell": "Number 2 of 6. One cell's values scatter about the glass's.", "atoms_in_the_cell": {"Ca": 7, "N": 23, "O": 36, "Si": 28, "Y": 5}, "structure": {"method": "A learned potential's quench, last relaxed in r²SCAN+rVV10 by our DFT code.", "cubic_cell_side_angstrom": 10.732, "positions_angstrom": {"Ca": [[9.31, 7.84, 5.83], [5.26, 8.25, 9.03], [5.25, 10.27, 3.72], [2.73, 10.49, 6.49], [10.55, 5.7, 8.55], [3.13, 5.8, 8.32], [2.16, 3.04, 4.15]], "N": [[9.81, 0.8, 9.32], [10.59, 6.05, 1.3], [7.91, 3.58, 5.47], [5.51, 8.48, 4.95], [3.35, 9.98, 1.26], [6.79, 1.22, 4.29], [2.11, 4.96, 6.18], [4.52, 5.3, 1.47], [2.59, 7.35, 2.1], [3.35, 3.32, 8.35], [10.61, 3.53, 5.13], [9.28, 9.66, 7.34], [9.16, 8.81, 1.23], [5.85, 3.54, 3.49], [3.59, 5.22, 3.81], [6.88, 7.29, 0.37], [1.67, 9.99, 8.57], [8.08, 2.16, 0.06], [0.96, 8.44, 0.12], [6.51, 4.26, 0.29], [5.44, 3.24, 6.31], [4.69, 6.15, 6.42], [1.77, 4.58, 10.04]], "O": [[4.62, 0.99, 7.57], [8.97, 10.5, 3.25], [0.46, 0.97, 7.11], [9.33, 0.89, 5.51], [10.2, 5.9, 6.4], [7.3, 6.93, 8.35], [4.11, 8.78, 7.27], [9.45, 7.16, 9.9], [0.36, 3.58, 8.03], [3.03, 1.92, 5.87], [2.96, 7.45, 5.29], [5.19, 10.55, 9.8], [1.91, 4.5, 1.91], [8.0, 3.89, 8.52], [10.03, 7.61, 3.55], [9.1, 4.99, 3.29], [1.5, 1.79, 9.52], [4.96, 5.94, 9.65], [0.46, 9.55, 5.47], [5.86, 2.44, 9.35], [7.26, 0.6, 8.21], [10.16, 0.77, 1.19], [0.83, 9.91, 2.49], [7.82, 9.24, 9.56], [2.91, 10.1, 3.94], [6.21, 9.81, 1.37], [2.26, 1.58, 2.48], [0.8, 5.77, 4.02], [7.51, 6.71, 5.37], [6.09, 6.25, 3.27], [3.22, 8.14, 10.03], [1.37, 7.23, 8.34], [10.51, 3.26, 0.49], [7.32, 8.36, 3.11], [8.93, 2.37, 3.3], [5.0, 1.45, 1.13]], "Si": [[8.58, 10.41, 8.65], [5.15, 4.97, 3.11], [7.9, 7.59, 9.66], [3.0, 5.75, 2.26], [1.69, 8.49, 9.24], [5.79, 5.8, 0.31], [4.87, 10.63, 0.69], [6.59, 7.42, 4.26], [1.73, 3.3, 8.87], [10.24, 6.1, 3.01], [9.97, 10.15, 2.01], [2.35, 0.02, 2.54], [9.7, 1.83, 0.06], [4.46, 7.82, 6.04], [2.57, 8.42, 0.82], [7.39, 8.55, 1.52], [0.78, 4.56, 0.69], [7.28, 3.29, 9.86], [0.57, 5.03, 5.57], [10.28, 10.53, 6.35], [9.15, 3.71, 4.31], [10.28, 7.62, 0.55], [4.06, 2.52, 6.96], [0.72, 0.57, 8.75], [6.39, 2.83, 4.96], [5.76, 0.95, 8.7], [8.44, 1.01, 4.15], [3.33, 5.76, 5.42]], "Y": [[4.17, 3.45, 10.59], [6.75, 5.18, 6.86], [9.43, 2.69, 7.05], [1.44, 8.24, 3.97], [6.91, 2.39, 1.96]]}}, "density": {"method": "The volume that VASP's r²SCAN+rVV10 gave after the learned potential's quench.", "known_error": "It was 4% from the measured density (root mean square) in 45 oxide glasses and dense films.", "g_per_cm3": 3.24}, "thermal_conductivity": {"method": "Calculated by the harmonic theory of Allen and Feldman, in r²SCAN+rVV10 without spin, by our plane-wave PAW DFT code. That relaxed the cell's atoms again at its volume, to 0.003 eV/Å, and found its force constants by perturbation theory, at 500 eV and Γ. They were interpolated to 4×4×4 wavevectors, with the long-ranged forces of the Born charges. A mode's diffusivity sums its couplings to the others by the heat flux, and we gave that sum's delta function a Gaussian's standard deviation of 1.5 meV, which is four spacings of the lower half of the modes. The modes have Bose–Einstein statistics, and the structure is frozen at every temperature. Anharmonicity, the long free paths of sound waves, any electrons' heat and a film's interfaces are left out.", "known_error": "It usually reads low, and it failed its check on films. For about 55 bulk oxide glasses at room temperature, it gave a median 0.8 of the measured value, and 0.65 to 1.1 for eight in ten. About a quarter of those were measured as diffusivities, which we multiplied by our own heat capacities. For 19 oxide and nitride films the median was 0.8 too, but that range was 0.5 to 1.6, and it predicted the changes between one laboratory's films no better than assuming none. In–Zn and In–Ga–Zn oxides read 0.45 to 0.75, and no oxide of Hf or Zr could be checked. Other temperatures are nearly unchecked, and the cold values can be much lower still, as Si₃N₄'s was at 100 K.", "at_300_k_w_per_m_k": 0.936, "along_x_y_and_z_at_300_k_w_per_m_k": [0.959, 0.982, 0.866], "by_temperature_w_per_m_k": {"100 K": 0.44, "150 K": 0.633, "200 K": 0.768, "250 K": 0.865, "300 K": 0.936, "400 K": 1.03, "500 K": 1.09, "600 K": 1.12}}, "dielectric_response": {"method": "Perturbation theory in r²SCAN+rVV10 by our DFT code, on a shifted 2×2×2 mesh, with the ions' part from the harmonic modes at Γ. One soft mode can dominate that part in a cell.", "known_error": "These weren't themselves checked against measurements. In 356 oxide cells both constants were a median 2% above those of a method in VASP, whose static constant erred by about 25% against measured oxides. That one was 1.6 to 1.8 times too high for five of nine films with much La or Zr, and only 0.4 to 0.6 of the four highest measured constants, those of Nb₂O₅, SrTa₂O₆, LaLuO₃ and a bismuth borate.", "electronic_dielectric_constant": 3.35, "static_dielectric_constant": 8.93, "mean_born_charges_e": {"Ca": 2.43, "N": -2.31, "O": -1.98, "Si": 3.2, "Y": 3.57}}, "run_times": ["r²SCAN+rVV10 relaxation, perturbation theory with a field and Allen–Feldman sums in our DFT code (99 atoms): 379 s on 16 vCPUs (AMD EPYC)."]}